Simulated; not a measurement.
{"formula": "V2FeRuAs2", "space_group": "Pm", "property": "band gap", "method": {"name": "HSE06, without phonons or spin–orbit coupling, but for the values that name the coupling", "program": "dft", "known_error": "In our tests on eight compounds of Cr, Fe, Co or Ni without moments, HSE06's gap was always wider than the measured one, by 0.5 to 2.3 eV, about as much as it lay above plain r²SCAN's."}, "notes": ["In our tests on eight semiconductors of Ru or Ir, HSE06's gaps were 0.3 eV wider than measured on average, and r²SCAN's were the nearer in six.", "The remaining notes are on the crystal's structure and ground state.", "r²SCAN puts the magnetic metals Cr, Fe and Co too low in energy beside many of their compounds, so one that has been made can seem unstable, most of all where that element is among its competing phases."], "structure": {"cell": {"a": 6.881, "b": 3.948, "c": 13.185, "beta": 99.61}, "sites": [["V", "1a", 0, 0, 0], ["V", "1a", 0.2405, 0, 0.7501], ["V", "1a", 0.488, 0, 0.486], ["V", "1a", 0.7533, 0, 0.2479], ["V", "1b", 0.236, 0.5, 0.2465], ["V", "1b", 0.4799, 0.5, 0.9936], ["V", "1b", 0.7394, 0.5, 0.7453], ["V", "1b", 0.9894, 0.5, 0.4861], ["Fe", "1a", 0.0566, 0, 0.1856], ["Fe", "1a", 0.2993, 0, 0.9336], ["Fe", "1a", 0.8053, 0, 0.4275], ["Fe", "1b", 0.3013, 0.5, 0.4261], ["Ru", "1a", 0.5505, 0, 0.679], ["Ru", "1b", 0.0521, 0.5, 0.6812], ["Ru", "1b", 0.555, 0.5, 0.1828], ["Ru", "1b", 0.8035, 0.5, 0.9349], ["As", "1a", 0.1177, 0, 0.3682], ["As", "1a", 0.355, 0, 0.1173], ["As", "1a", 0.6023, 0, 0.8711], ["As", "1a", 0.8616, 0, 0.608], ["As", "1b", 0.1242, 0.5, 0.8733], ["As", "1b", 0.3595, 0.5, 0.6072], ["As", "1b", 0.6186, 0.5, 0.373], ["As", "1b", 0.8805, 0.5, 0.1256]], "relaxed_in": "r²SCAN", "starting_structure": "a calculated one from the Open Quantum Materials Database"}, "values": {"band_gap_eV": 1.22, "gap_type": "direct", "valence_top_at": "Γ", "conduction_bottom_at": "Γ", "least_direct_gap_eV": 1.22, "band_gap_with_spin_orbit_eV": 1.22}, "ground_state": {"method": "r²SCAN", "program": "dft", "energy_above_hull_meV_per_atom": 47, "band_gap_eV": 0.4, "magnetic_order": "none"}, "notes_on_the_results": {"notes": ["Spin–orbit coupling doesn't change the gap in r²SCAN on this structure, and so is taken not to change HSE06's."]}, "run_times": {"this_property": ["HSE06 single point with band energies (24 atoms, 40 k-points, bands at 5 k-points): 2.4 min on 16 vCPUs (AMD EPYC).", "r²SCAN+SOC single point with band energies (24 atoms, 40 k-points, with a search for the band edges over many further k-points): 4.7 min on 16 vCPUs (AMD EPYC).", "Together these used 1.9 vCPU-hours.", "Of these, the runs added for a study of the band edges with spin–orbit coupling (methods run: r²SCAN+SOC) used 75 vCPU-minutes.", "A calculation may also rest on runs that weren't added for it."]}}